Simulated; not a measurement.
{"formula": "Rb2BaCeS4", "space_group": "Imma", "property": "band gap", "method": {"name": "HSE06, without phonons or spin–orbit coupling, but for the values that name the coupling", "program": "dft", "known_error": "In our three tests on gaps that end in an empty f level, HSE06 without spin–orbit coupling lay 0 to 1.1 eV above the measured optical gap."}, "notes": ["The change that spin–orbit coupling makes to the gap is from HSE06 made self-consistent with it.", "Coordinates of k are in the reciprocal axes of the conventional cell.", "The remaining notes are on the crystal's structure and ground state.", "r²SCAN leaves the 4f electron of trivalent Ce at the Fermi level, which can make an insulator a metal. A partly filled 4f shell has several states in r²SCAN, and a calculation can end in one that is up to 0.1 eV per atom above the lowest."], "caution": "The crystal's structure or ground state is in some doubt; see the notes after the results.", "values": {"band_gap_eV": 1.96, "gap_type": "indirect, but nearly direct", "valence_top_at": "zone-boundary point k = (0, 0, 1)", "conduction_bottom_at": "zone-boundary point k = (0, 0.5, 0.5)", "least_direct_gap_eV": 1.99, "least_direct_gap_at": "zone-boundary point k = (0, 0, 1)", "band_gap_with_spin_orbit_eV": 1.87, "least_direct_gap_with_spin_orbit_eV": 1.88}, "structure": {"cell": {"a": 8.61, "b": 9.129, "c": 12.58}, "sites": [["Rb", "4a", 0, 0, 0], ["Rb", "4c", 0.25, 0.25, 0.25], ["Ba", "4b", 0, 0, 0.5], ["Ce", "4d", 0.25, 0.25, 0.75], ["S", "8h", 0, 0.0487, 0.746], ["S", "8i", 0.2394, 0.25, 0.5355]], "relaxed_in": "r²SCAN+rVV10", "starting_structure": "a calculated one from the Alexandria database"}, "ground_state": {"method": "r²SCAN+rVV10", "program": "dft", "energy_above_hull_meV_per_atom": 25, "band_gap_eV": 1.07, "magnetic_order": "none"}, "notes_on_the_results": {"notes": ["The remaining notes are on the crystal's structure and ground state.", "Its Ce comes out tetravalent, with no moment, which is doubtful in a compound without N, O, F or Cl: in our tests Ce was trivalent in all 30 such compounds that had a gap and a measured structure, though most of their formulas ask for that. So the real crystal, if it exists, may have moments on Ce, and then a narrower gap or none, whatever the method's usual error."]}, "run_times": {"this_property": ["HSE06 single point with band energies (16 atoms, 45 k-points, bands at 5 k-points): 90 s on 32 vCPUs (AMD EPYC).", "HSE06 single point with band energies (16 atoms, 2×2×2 k-mesh, bands at 1 k-point): 34 s on 16 vCPUs (AMD EPYC).", "r²SCAN+SOC single point with band energies (16 atoms, 16 k-points, with a search for the band edges over many further k-points): 45 s on 16 vCPUs (Intel Xeon).", "HSE06+SOC single point (16 atoms, 2×2×2 k-mesh): 3.0 min on 16 vCPUs (AMD EPYC).", "r²SCAN single point, 2 runs (16 atoms): 8 s (3×3×3 k-mesh) and 16 s (72 k-points) on 4 vCPUs (AMD EPYC).", "r²SCAN single point with band energies, 2 runs (16 atoms, 3×3×3 k-mesh): 9 s (bands at 56 k-points) and 11 s (bands at 29 k-points) on 16 vCPUs.", "Together these used 2.1 vCPU-hours."]}}